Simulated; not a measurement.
{"formula": "KFe2Se3", "space_group": "Cmcm", "property": "dielectric response", "method": {"name": "r²SCAN finite displacements for the vibrations and the Born charges, by forces and Berry phases, and HSE06 perturbation theory for the electronic permittivity, at 0 K, in its magnetic order and averaged over that order's domains", "program": "dft", "known_error": "In our tests of this method on magnetic insulators in which HSE06 gave a value, most of them with a U, the electronic permittivity was typically 5% from the measured one (12 crystals, whose mean errors reached 10%), and the static one typically 7% (15, many measured at room temperature, whose mean errors reached 21%)."}, "notes": ["Perturbation theory here doesn't take r²SCAN with spin, so the electronic permittivity is HSE06's, on the same structure.", "The indices and the reflectance, at normal incidence, hold well below the gap and above the vibrations, and the polarisability is by Clausius and Mossotti's relation. A single permittivity is a mean over directions, and the single index and the reflectance follow from the mean electronic permittivity. The principal indices are listed lowest first, and the birefringence is their spread.", "Tensors have x along a and y in the plane of a and b, and a Born tensor is that of the atom at its site's listed position, with a row for each direction of the field. An element's sites are numbered in the structure's order.", "The listed frequencies are harmonic, at Γ and transverse, with each degenerate set given once. Stability away from Γ wasn't calculated.", "The remaining notes are on the crystal's structure and ground state.", "r²SCAN can choose the wrong magnetic order, or give one to a crystal that really has none."], "caution": "Some of these results are doubtful; see the notes after them.", "structure": {"cell": {"a": 9.346, "b": 11.753, "c": 5.694}, "sites": [["K", "4c", 0, 0.1664, 0.25], ["Fe", "8e", 0.355, 0, 0], ["Se", "4c", 0, 0.6227, 0.25], ["Se", "8g", 0.2185, 0.8849, 0.25]], "relaxed_in": "r²SCAN", "starting_structure": "a calculated one from the Materials Project"}, "values": {"static_permittivity": 11.5, "electronic_permittivity": 6.12, "ionic_permittivity": 5.36, "refractive_index": 2.47, "principal_refractive_indices": [2.126, 2.544, 2.715], "birefringence": 0.589, "reflectance_below_the_gap": 0.18, "electronic_polarisability_Å3_per_formula_unit": 23.5, "static_permittivity_tensor": [[11.0, 0, 0], [0, 11.8, 0], [0, 0, 11.7]], "electronic_permittivity_tensor": [[6.47, 0, 0], [0, 4.52, 0], [0, 0, 7.37]], "born_charges_e": [{"site": "K", "mean": 1.43, "tensor": [[1.55, 0, 0], [0, 1.42, 0], [0, 0, 1.33]]}, {"site": "Fe", "mean": 1.2, "tensor": [[0.68, 0, 0], [0, 0.64, -0.46], [0, -0.79, 2.28]]}, {"site": "Se1", "mean": -0.82, "tensor": [[-0.08, 0, 0], [0, -0.5, 0], [0, 0, -1.88]]}, {"site": "Se2", "mean": -1.51, "tensor": [[-1.41, -1.11, 0], [-0.69, -1.1, 0], [0, 0, -2.01]]}], "infrared_active_frequencies_cm-1": [50, 60, 72, 73, 80, 84, 145, 181, 227, 246, 267, 279, 308], "permittivity_that_each_adds": [2.1, 0.24, 0.73, 1.31, 0.02, 0.1, 0.01, 0.05, 0.02, 0.6, 0.11, 0.01, 0.06], "other_optical_frequencies_cm-1": [18, 60, 68, 69, 75, 75, 89, 103, 104, 114, 140, 175, 198, 199, 220, 245, 255, 257, 292, 313], "highest_polar_longitudinal_frequency_cm-1": 314}, "ground_state": {"method": "r²SCAN", "program": "dft", "energy_above_hull_meV_per_atom": 0, "magnetic_order": "antiferromagnetic"}, "notes_on_the_results": {"notes": ["Those differ slightly, which adds to the error of any difference between the runs, and can by itself fail a check.", "Of the 5.36 that the ions add to the mean permittivity, 2.10 comes from the vibration at 50 cm⁻¹ (kinetic energy 77% K and 23% Se), 1.31 from that at 73 cm⁻¹ (86% K) and 0.73 from that at 72 cm⁻¹ (66% K, 19% Se and 15% Fe). The polar vibrations' mean frequency, weighted by what each adds and taken over inverse squares, is 64 cm⁻¹.", "The lowest optical vibration's kinetic energy is 89% Se and 11% Fe, and the highest one's 71% Fe and 29% Se.", "The lowest frequency is too near zero to tell whether the crystal would distort, since for such a vibration a real one under 20 cm⁻¹ can't be told from an imaginary one.", "Where the gap without exact exchange is narrow or closed, as it is here, HSE06's electronic permittivity can be far off.", "Whether it has a gap depends on its magnetic state, since it is a metal in at least one other that was tried.", "The structure's symmetry forbids piezoelectricity.", "For comparison, the crystal was relaxed again and calculated wholly in PBEsol, with a U of 3.5 eV on Fe. Its volume there is 2.7% smaller. Its gap on the k-mesh is then 0.81 eV. That gives a mean electronic permittivity of 8.46 and a static one of 14.9, with the lowest vibration at 18 cm⁻¹. That relaxation, and any run in PBEsol with phonons or Berry phases, count in this record's times, but not in its values.", "The remaining notes are on the crystal's structure and ground state.", "Without a U, the gap in r²SCAN of a compound with moments on an open d shell can be several times too narrow."]}, "run_times": {"this_property": ["r²SCAN finite-difference Γ-point phonons with their ground state (24 atoms, 40 k-points, spin-polarised): 12 min on 16 vCPUs (AMD EPYC).", "r²SCAN single point with Berry-phase polarisation, 23 runs (24 atoms, 105 k-points, spin-polarised): 37 s to 2.8 min each on 16 vCPUs (AMD EPYC), summing to 52 min.", "HSE06 single point (24 atoms, 12 k-points, spin-polarised): 73 s on 16 vCPUs (AMD EPYC).", "HSE06 DFPT permittivity and Born charges with their ground state (24 atoms, 12 k-points, further k-points of its own for the field's response, spin-polarised): 18 min on 32 vCPUs (AMD EPYC).", "r²SCAN finite-difference Γ-point phonons with their ground state (24 atoms, 168 k-points, spin-polarised): 7.0 h on 16 vCPUs (AMD EPYC).", "PBEsol+U single point (24 atoms, 18 k-points, spin-polarised): 29 s on 4 vCPUs (AMD EPYC).", "PBEsol+U single point (24 atoms, 64 k-points, spin-polarised): 18 s on 16 vCPUs (AMD EPYC).", "PBEsol+U relaxation, 2 runs (24 atoms, spin-polarised): 17 s (36 k-points, 2 steps) and 19 s (18 k-points, 6 steps) on 16 vCPUs (AMD EPYC).", "PBEsol+U single point with band energies, 3 runs (24 atoms, 64 k-points, spin-polarised): from 27 s (bands at 16 k-points) to 69 s (bands at 93 k-points) on 16 vCPUs (AMD EPYC), summing to 2.1 min.", "PBEsol+U DFPT Γ-point phonons, permittivity and Born charges with their ground state (24 atoms, 50 k-points, further k-points of its own for the field's response, spin-polarised): 12 min on 16 vCPUs (AMD EPYC).", "Together these used 142 vCPU-hours."]}}